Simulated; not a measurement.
{"film": "amorphous WO₃", "guest": "Zr", "charge": "+4", "method": "Plane-wave PAW DFT in our DFT code, at Γ, in fixed periodic cells with one added atom of the guest. Many starts were proposed by a learned potential, and r²SCAN found every structure here, with a cutoff of 330 eV, coarse grids and a held total spin. Energies are single points at those structures, with a free spin and the program's search for lower electronic states, in r²SCAN, r²SCAN+rVV10 and PBEsol at 570 eV, and in HSE06 and DD-PBE0 at 510 eV. (The cutoffs are smooth, and the program's warnings quote their upper ends, 10% higher.) Another method may prefer another site, spin or path than r²SCAN's. DD-PBE0 is PBE0 with 1/ε∞ of exact exchange, here 0.29. A full shell with a wide gap was tested for a magnetic state only in r²SCAN. There is no spin–orbit coupling, and no thermal or zero-point term. A cell's highest filled and lowest empty Kohn–Sham levels are given where they lie at the guest, shifted for its images, which can put them outside the gap.", "cells": "The film is modelled by 6 periodic cells, with no surface, which were chosen from 7 for a low energy and a wide gap. First the learned potential PET-MAD-S 1.6 quenched them from the melt at a median rate of about 70 K/ps, with springs to keep hot anions from pairing. r²SCAN, in an earlier build of our DFT code, then aged each by keeping whichever of over 100 local disturbances lowered it, and r²SCAN+rVV10 relaxed it to zero stress. The cells that are wide enough to use are open ones, with large voids and many terminal O. This record uses 2 of them.", "check_against_measurements": "This film and charge haven't been checked. In the method's main check, which it missed, singly charged ions' barriers in SiO₂ and As₂Se₃ were about a quarter too low. Six looser comparisons were from 56% too low to 31% too high, and four disputed or doubtful measurements were missed by factors of 2 to 9.", "known_errors": "Cells' barriers scatter by a median 21% of their mean. A missed chain leaves a barrier too high, and a missed site too low. Searched twice as hard from another seed, 11 barriers under 2.8 eV moved by a mean of 7% (37% at worst). Higher ones are usually too high: 11 moved by a mean of 12% (39% at worst), mostly downwards. The RPA, at r²SCAN's structures, differed from 113 full shells' barriers by a mean of 4%, and VASP's r²SCAN from 14 barriers by 1%. In cells four times as large, 9 barriers at charge +1 moved by a mean of 1.4%, and 3 other saddles weren't found again. Real films have rarer and deeper traps, and other defects, than a few small cells do.", "film_alone": {"atoms_in_a_cell": {"O": 81, "W": 27}, "density_g_per_cm3": 5.0, "gap_at_Γ_eV": {"r²SCAN": 2.71, "r²SCAN+rVV10": 2.71, "PBEsol": 2.35, "HSE06": 3.7, "DD-PBE0": 4.81}}, "definitions": "A cell's barrier is the highest top on the lowest chain of hops found that takes the guest from its lowest site to a site at least 10 Å away, and counts from the lowest site. The search, in r²SCAN, pulled the guest from the low sites in many directions, ran elastic bands between some of them, converged the saddles that mattered, and relaxed to both sides of each. The other methods were run only at the first site and r²SCAN's one or two highest tops, so they can miss their own highest. It's that atom's own barrier, with no field and no other defect. The charge is the whole cell's, and the barrier has no correction for its images. The film's strain energy is that of its atoms as they stand, with the guest taken away, over the untouched film. Its lasting change compares the last site with the first, each emptied and relaxed. Two of the film's atoms count as bonded up to 0.33 Å over their covalent radii's sum, unless both are Si, Ge, B or P and they share two or more N, O or C neighbours. A bond is listed as broken or made only if their distance also changes by over 0.5 Å, and a metal's contacts with metals, Si or Ge aren't listed.", "this_charge's_mean_energy_over_the_stablest_at_mid-gap_eV": {"r²SCAN": 0.0, "HSE06": 0.0}, "methods_spread_percent_of_r²SCAN's": 5, "methods_agree_on_the_cells'_order": true, "rates": {"about": "log₁₀ of the rate a second of such a move, from each method's mean barrier, with an assumed prefactor of 10¹³ a second, no field, and the film and the charge unchanged. An error of 0.2 eV is 1.5 powers of ten at 400 °C.", "100 °C": {"r²SCAN": -41.4, "r²SCAN+rVV10": -40.9, "PBEsol": -39.5, "HSE06": -42.0, "DD-PBE0": -42.5, "r²SCAN's_slowest_and_fastest_cells": [-42.5, -40.3]}, "400 °C": {"r²SCAN": -17.2, "r²SCAN+rVV10": -16.9, "PBEsol": -16.1, "HSE06": -17.5, "DD-PBE0": -17.8, "r²SCAN's_slowest_and_fastest_cells": [-17.8, -16.5]}}, "by_cell": {"cell 1": {"search": "139 pulls and 1 bands met 150 sites and 7 converged saddles, in 8,659 force calls, of which the last 5,515 gained little or nothing.", "r²SCAN": {"lowest_site": {"film's_bonds_changed": {"broken": {"W–O": 9}, "made": {"W–O": 8}}, "neighbours_Å": "O 1.98, O 2.04, O 2.05, O 2.08, O 2.10", "guest's_Bader_charge_e": 2.74, "cell's_moment_μB": 0, "film's_strain_energy_eV": 5.58, "atoms_within_3.6_Å_of_the_guest_xyz": "O 0.91 1.48 -0.94; O 1.06 -1.64 -0.57; O -1.34 -0.37 -1.51; O -1.44 0.91 1.19; O 0.93 -0.38 1.85; O -1.29 2.91 -1.25; O -0.28 1.38 -3.19; W -1.50 0.06 -3.26; W 0.49 2.96 -1.99"}, "highest_top": {"distance_from_the_lowest_site_Å": 4.9, "film's_bonds_changed_since_then": {"broken": {"W–O": 3}, "made": {"W–O": 5}}, "neighbours_Å": "O 1.71, O 2.04, O 2.10", "guest's_Bader_charge_e": 2.46, "cell's_moment_μB": 0, "film's_strain_energy_eV": 6.96, "atoms_within_3.6_Å_of_the_guest_xyz": "O -1.03 -1.26 0.49; O -1.25 1.48 -0.63; O 1.05 0.56 1.73; O 1.30 2.56 -1.83; W 2.49 1.61 1.87; O 1.39 3.13 0.93"}, "hops": [{"top_eV": 1.06, "neighbours_at_the_top_Å": "O 2.06, O 2.11, O 2.13, O 2.13, O 2.13, O 2.18", "next_site_eV": 0.45, "neighbours_there_Å": "O 2.05, O 2.05, O 2.14, O 2.18, O 2.18, O 2.23", "guest_moves_Å": 0.6, "film's_largest_move_Å": 2.9, "lesser_sites_passed": 3}, {"top_eV": 1.62, "neighbours_at_the_top_Å": "O 2.04, O 2.06, O 2.09, O 2.15, O 2.22, O 2.41", "next_site_eV": 0.56, "neighbours_there_Å": "O 1.93, O 2.03, O 2.03, O 2.07, O 2.22", "guest_moves_Å": 0.7, "film's_largest_move_Å": 2.2, "lesser_sites_passed": 1}, {"top_eV": 2.6, "top_is": "the highest point of a pull or a band, as no saddle converged", "neighbours_at_the_top_Å": "O 1.97, O 1.99, O 2.06, O 2.10, O 2.22, O 2.87, O 2.88", "next_site_eV": 1.7, "neighbours_there_Å": "O 1.93, O 2.02, O 2.05, O 2.16, O 2.31", "guest_moves_Å": 3.5, "film's_largest_move_Å": 1.5, "lesser_sites_passed": 1}, {"top_eV": 3.44, "neighbours_at_the_top_Å": "O 1.73, O 2.15, O 2.25, O 2.29, O 2.41", "next_site_eV": 3.04, "neighbours_there_Å": "O 1.72, O 2.15, O 2.25, O 2.32, O 2.35", "guest_moves_Å": 0.9, "film's_largest_move_Å": 1.7, "lesser_sites_passed": 2}, {"top_eV": 3.94, "neighbours_at_the_top_Å": "O 1.71, O 2.04, O 2.10", "next_site_eV": 1.25, "neighbours_there_Å": "O 1.90, O 1.94, O 2.08, O 2.13", "guest_moves_Å": 4.6, "film's_largest_move_Å": 5.9, "lesser_sites_passed": 2}, {"top_eV": 3.57, "top_is": "the highest point of a pull or a band, as no saddle converged", "neighbours_at_the_top_Å": "O 1.83, O 1.97, O 1.99", "next_site_eV": 1.36, "neighbours_there_Å": "O 1.92, O 2.02, O 2.12, O 2.13, O 2.16", "guest_moves_Å": 2.1, "film's_largest_move_Å": 2.0}], "film's_bonds_changed_at_the_end": {"broken": {"W–O": 8}, "made": {"W–O": 7}}, "lasting_change_in_the_film_eV": 1.16}}, "cell 2": {"search": "8 paths that a learned potential proposed, 247 pulls and 7 bands met 234 sites and 34 converged saddles, in 18,463 force calls, of which the last 4,775 gained little or nothing.", "r²SCAN": {"lowest_site": {"film's_bonds_changed": {"broken": {"W–O": 15}, "made": {"W–O": 13}}, "neighbours_Å": "O 2.06, O 2.06, O 2.06, O 2.12, O 2.14, O 2.19", "guest's_Bader_charge_e": 2.73, "cell's_moment_μB": 0, "film's_strain_energy_eV": 5.79, "atoms_within_3.6_Å_of_the_guest_xyz": "O -0.86 -0.78 1.70; O -0.41 0.09 -2.02; O 1.97 0.55 -0.26; O -0.03 -2.08 -0.45; O -1.51 1.51 0.14; O 0.77 1.06 1.75; O 0.80 2.97 -0.57; W -0.14 0.07 3.16; W 2.43 1.95 0.84"}, "highest_top": {"distance_from_the_lowest_site_Å": 3.8, "film's_bonds_changed_since_then": {"broken": {"W–O": 11}, "made": {"W–O": 14}}, "neighbours_Å": "O 2.00, O 2.00, O 2.09, O 2.11, O 2.69, O 2.76", "guest's_Bader_charge_e": 2.73, "cell's_moment_μB": 0, "film's_strain_energy_eV": 7.3, "atoms_within_3.6_Å_of_the_guest_xyz": "O 1.13 -0.78 1.45; O -0.88 1.80 -0.08; O -1.92 -0.51 -0.66; O 1.86 0.02 -1.01; O -1.30 -0.86 2.19; O 1.12 2.19 1.26; W -2.69 1.89 0.06; W 0.38 -1.50 2.97; O -2.93 0.93 1.57"}, "hops": [{"top_eV": 3.91, "top_is": "the highest point of a pull or a band, as no saddle converged", "neighbours_at_the_top_Å": "O 1.99, O 2.00, O 2.01, O 2.17, O 2.18, O 2.30", "next_site_eV": 0.38, "neighbours_there_Å": "O 2.00, O 2.02, O 2.04, O 2.10, O 2.19, O 2.33", "guest_moves_Å": 0.2, "film's_largest_move_Å": 1.4, "lesser_sites_passed": 1}, {"top_eV": 3.53, "top_is": "the highest point of a pull or a band, as no saddle converged", "neighbours_at_the_top_Å": "O 2.07, O 2.08, O 2.08, O 2.10, O 2.12, O 2.70, O 2.78", "next_site_eV": 2.24, "neighbours_there_Å": "O 1.98, O 1.99, O 2.01, O 2.05, O 2.30", "guest_moves_Å": 2.4, "film's_largest_move_Å": 3.0, "lesser_sites_passed": 7}, {"top_eV": 4.11, "top_is": "the highest point of a pull or a band, as no saddle converged", "neighbours_at_the_top_Å": "O 2.00, O 2.00, O 2.09, O 2.11, O 2.69, O 2.76", "next_site_eV": 1.96, "neighbours_there_Å": "O 2.00, O 2.12, O 2.13, O 2.14, O 2.23, O 2.26, O 2.41", "guest_moves_Å": 4.5, "film's_largest_move_Å": 3.1, "lesser_sites_passed": 4}, {"top_eV": 3.46, "top_is": "the highest point of a pull or a band, as no saddle converged", "neighbours_at_the_top_Å": "O 2.03, O 2.10, O 2.14, O 2.21, O 2.52, O 2.53, O 2.55, O 2.80", "next_site_eV": 0.92, "neighbours_there_Å": "O 2.07, O 2.09, O 2.13, O 2.20, O 2.22, O 2.23, O 2.36", "guest_moves_Å": 2.1, "film's_largest_move_Å": 2.0, "lesser_sites_passed": 3}, {"top_eV": 3.43, "neighbours_at_the_top_Å": "O 1.90, O 1.91, O 1.97, O 2.94", "next_site_eV": 2.15, "neighbours_there_Å": "O 2.01, O 2.01, O 2.02, O 2.17, O 2.33", "guest_moves_Å": 3.2, "film's_largest_move_Å": 2.5, "lesser_sites_passed": 1}, {"top_eV": 3.91, "neighbours_at_the_top_Å": "O 1.87, O 2.00, O 2.05, O 2.22", "next_site_eV": 3.27, "neighbours_there_Å": "O 1.94, O 2.04, O 2.04, O 2.17, O 2.18", "guest_moves_Å": 2.0, "film's_largest_move_Å": 1.3}], "film's_bonds_changed_at_the_end": {"broken": {"W–O": 12}, "made": {"W–O": 16}}, "lasting_change_in_the_film_eV": -0.58}}}, "doubts": ["Some of these results are doubtful; see the notes after them."], "notes_on_the_results": {"doubts": ["In cell 1 the guest leaves the film damaged, so a lower way probably exists, which may be a collective one.", "In cell 1 a clearly lower chain goes 9.5 Å, so the barrier depends much on the distance that is asked.", "The highest top in cell 2 is the highest point of a pull or a band, as no saddle converged, so it's rough, and more often too high than too low."]}, "run_times": ["further relaxations at one charge, in r²SCAN at the searches' cutoff, in our DFT code, 2 runs (109 atoms): 167 to 176 s each on one H100.", "a stretch of the search for hops, in r²SCAN at the searches' cutoff, in our DFT code, 4 runs (109 atoms): 388 to 1,473 s each on one H100.", "searches for saddles and their ends with a learned potential, and not DFT, 4 runs (109 atoms): 462 to 1,061 s each on one shared H100.", "single points in r²SCAN, with the search for lower states, in our DFT code, 8 runs (108 to 109 atoms): 420 to 1,691 s each on 8 vCPUs (AMD EPYC 9755).", "single points in r²SCAN, then r²SCAN+rVV10, then PBEsol, with the search for lower states, in our DFT code, 5 runs (109 atoms): 185 to 438 s each on 8 vCPUs (AMD EPYC 9755).", "single points in HSE06, then DD-PBE0, with the search for lower states, in our DFT code, 5 runs (109 atoms): 23 to 27 s each on one H100.", "relaxations of the film with the guest taken out, in r²SCAN at the searches' cutoff, in our DFT code, 2 runs (108 atoms): 564 to 769 s each on 4 vCPUs (AMD EPYC 9755).", "saddles from proposed paths, in r²SCAN at the searches' cutoff, in our DFT code (109 atoms): 318 s on one H100."]}